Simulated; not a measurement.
{"formula": "Ba2ZnZrS5", "space_group": "Cmc2_1", "property": "band gap", "method": {"name": "HSE06, without phonons or spin–orbit coupling, but for the values that name the coupling", "program": "dft", "known_error": "In our tests on 150 semiconductors to which it gave 1 to 4 eV, HSE06 missed the measured gap by 0.3 eV on average, and was up to about 1 eV too narrow in ionic ones."}, "notes": ["Coordinates of k are in the reciprocal axes of the conventional cell."], "structure": {"cell": {"a": 3.963, "b": 17.829, "c": 12.6}, "sites": [["Ba", "4a", 0, 0.1123, 0], ["Ba", "4a", 0, 0.1271, 0.3777], ["Zn", "4a", 0, 0.4436, 0.2421], ["Zr", "4a", 0, 0.2084, 0.6739], ["S", "4a", 0, 0.0606, 0.6435], ["S", "4a", 0, 0.2885, 0.0398], ["S", "4a", 0, 0.307, 0.3119], ["S", "4a", 0, 0.3465, 0.6854], ["S", "4a", 0, 0.4991, 0.4026]], "relaxed_in": "r²SCAN+rVV10", "starting_structure": "a calculated one from the Alexandria database"}, "values": {"band_gap_eV": 1.81, "gap_type": "indirect", "valence_top_at": "Γ", "conduction_bottom_at": "zone-boundary point k = (0, 1, 0)", "least_direct_gap_eV": 1.88, "least_direct_gap_at": "Γ", "band_gap_with_spin_orbit_eV": 1.8}, "ground_state": {"method": "r²SCAN+rVV10", "program": "dft", "energy_above_hull_meV_per_atom": 24, "band_gap_eV": 1.22, "magnetic_order": "none"}, "notes_on_the_results": {"notes": ["The gap with spin–orbit coupling is HSE06's, less the 0.01 eV that the coupling takes from the gap in r²SCAN on this structure."]}, "run_times": {"this_property": ["HSE06 single point with band energies (18 atoms, 60 k-points, bands at 2 k-points): 52 s on 32 vCPUs (AMD EPYC).", "r²SCAN single point (18 atoms, 24 k-points): 19 s on 4 vCPUs (AMD EPYC).", "r²SCAN single point (18 atoms, 120 k-points): 14 s on 16 vCPUs (AMD EPYC).", "r²SCAN single point with band energies (18 atoms, 24 k-points, bands at 48 k-points): 18 s on 16 vCPUs (AMD EPYC).", "r²SCAN single point with band energies (18 atoms, 24 k-points, bands at 8 k-points): 20 s on 4 vCPUs (AMD EPYC).", "r²SCAN+SOC single point with band energies (18 atoms, 24 k-points, with a search for the band edges over many further k-points): 78 s on 16 vCPUs (AMD EPYC).", "Together these used 60 vCPU-minutes.", "Of these, the runs added for a study of the band edges with spin–orbit coupling (methods run: r²SCAN, r²SCAN+SOC) used 32 vCPU-minutes.", "A calculation may also rest on runs that weren't added for it."]}}